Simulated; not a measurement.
{"formula": "GaAlAs2", "space_group": "P-4m2", "property": "a dopant's or impurity's charge states, levels and formation energy", "of": {"defect": "In on Ga's site"}, "series": ["Guests on Ga's site in GaAlAs2 (P-4m2)", "In on Ga's site in different crystals"], "results": {"r²SCAN": {"method": {"name": "r²SCAN supercell at one k-point, searched from several starting structures in PBEsol, corrected for its size, and set against HSE06's band edges, with the energies of the states that are stable or nearly so from a larger supercell of 96 atoms at four k-points", "program": "VASP 6.6.1 for the supercells and the alignment of the band edges, and our DFT code for the host's permittivities, gap in HSE06 and competing phases, with our own scripts for the search, the relaxations and the size correction", "known_error": "As it's run here, against 16 measured levels of s and p elements on a site (12 in Si or Ge), this method was 0.09 eV off on average, or 7% of the gap (34% at worst), where guessing mid-gap is 31% off. That passed our mark. It gave no value for 2 more. The tests of the method as it's run here weren't blind: the calculation, and our rules for which values count, were refined after results on those cases had been seen, though nothing was fitted to them. Formation energies were checked only for 8 interstitial 3d metals in Si, and were 0.43 eV (16%) from measured ones on average, and mostly too low.", "formation_energies": "They are VASP's, all raised by 0.01 eV, which is our DFT code's difference from it on single points at a charge of 0, each with its own elements. That is because VASP's PAW files here are lighter."}, "values": {"host_band_gap_in_HSE06_eV": 1.85, "stable_charges": [0], "transition_levels": [], "formation_energy_with_fermi_level_at_valence_band_top_eV": {"0": 0.11}, "formation_energy_with_fermi_level_in_mid_gap_eV": 0.11, "growth_for_these_energies": {"favours_the_defect": "most", "chemical_potentials_from_elements_at_0_K_eV": {"In": -0.78, "Ga": -0.9}, "in_equilibrium_with": ["solid InAs from the Materials Project", "solid GaAs from the Materials Project"]}}, "bader_charges": {"method": "Bader's partition of r²SCAN's density in our DFT code, on VASP's structures and spins, in units of e. They are usually much smaller than formal charges.", "by_the_cell's_charge": {"0": {"guest": 0.84, "atom_that_it_replaces": 0.79, "nearest_neighbours": [{"element": "As", "count": 4, "mean_charge": -1.47, "in_the_perfect_crystal": -1.45}]}}}, "second_code": {"method": "Our DFT code repeated the stable states in r²SCAN as single points on VASP's structures and spins, with its own PAW files and its own energies of the elements. It then searched each for a lower electronic state, with the spin free and the atoms held. The structures, the band edges, any change in a larger supercell and any hydrogen-like estimate are taken from the first calculation, so those aren't checked.", "formation_energy_from_the_elements_in_mid_gap": {"VASP_eV": 0.23, "dft_eV": 0.24, "difference_as_percent": 3.0}, "search_by_charge": {"0": "It found no state more than 0.05 eV lower."}}}, "HSE06": {"method": {"name": "HSE06 supercell at one k-point, with the atoms relaxed from where r²SCAN left them after a search in PBEsol, and corrected for its size, with r²SCAN's changes of energy in a larger supercell of 96 atoms at four k-points", "program": "Our DFT code, after the semilocal runs in VASP 6.6.1, with our own scripts for the search, the relaxations and the size correction", "known_error": "As it's run here, against 18 measured levels of s and p elements on a site (13 in Si or Ge), this method was 0.08 eV off on average, or 9% of the gap (36% at worst), and mostly too high, where guessing mid-gap is 32% off. That passed our mark. The tests of the method as it's run here weren't blind: the calculation, and our rules for which values count, were refined after results on those cases had been seen, though nothing was fitted to them."}, "values": {"host_band_gap_eV": 1.85, "stable_charges": [0], "transition_levels": []}}, "DD-RSH-CAM": {"method": {"name": "DD-RSH-CAM supercell at one k-point, with the atoms relaxed from where r²SCAN left them after a search in PBEsol, and corrected for its size, with r²SCAN's changes of energy in a larger supercell of 96 atoms at four k-points", "program": "Our DFT code, after the semilocal runs in VASP 6.6.1, with our own scripts for the search, the relaxations and the size correction", "known_error": "As it's run here, against 16 measured levels of s and p elements on a site (13 in Si or Ge), this method was 0.10 eV off on average, or 10% of the gap (42% at worst), and mostly too high, where guessing mid-gap is 31% off. That passed our mark. It gave no value for 2 more. The tests of the method as it's run here weren't blind: the calculation, and our rules for which values count, were refined after results on those cases had been seen, though nothing was fitted to them."}, "values": {"host_band_gap_eV": 2.01, "stable_charges": [0], "transition_levels": []}}}, "agreement": "The functionals r²SCAN, HSE06 and DD-RSH-CAM agree that this defect stays neutral, with no donor or acceptor level. These results aren't independent: the hybrids start from r²SCAN's structures and spins, or from each other's, and try no other charge, and r²SCAN takes HSE06's band edges.", "formation_energy_from_the_elements_in_mid_gap": {"about": "The guest comes from its element at 0 K, and any atom that it replaces returns to its own, so no compound limits their chemical potentials. The Fermi level is in the middle of HSE06's gap, and each method has its own lowest charge there. The elements have r²SCAN's structures and magnetic orders in each method, but for weak moments and moves worth under 0.05 eV, and any change that r²SCAN found in a larger supercell is added in each. Unless it's noted otherwise, the r²SCAN and rev-vdW-DF2 values are VASP's, shifted by our DFT code's difference from it on single points in r²SCAN. The HSE06 value comes from the same code and supercells as its levels, with no dispersion forces. The rev-vdW-DF2 value comes from single points in VASP on r²SCAN's structures and spins, at each charge within 0.5 eV of the lowest in r²SCAN. HSE06's and rev-vdW-DF2's formation energies haven't been checked against measurements.", "r²SCAN": {"program": "VASP, shifted towards our DFT code", "charge": 0, "energy_eV": 0.24}, "HSE06": {"program": "our DFT code", "charge": 0, "energy_eV": 0.34, "by_charge_with_fermi_level_at_valence_band_top_eV": {"0": 0.34}}, "rev-vdW-DF2": {"program": "VASP, shifted towards our DFT code", "charge": 0, "energy_eV": 0.45}, "agreement": {"on_the_sign": "they agree", "spread_eV": 0.21, "spread_as_percent_of_the_mean_size": 61}}, "explaining_quantities": {"about": "These are for the first supercell, and the charges that came out stable, except those whose energy is only an estimate. Each functional relaxes from the last one's structure, and stops once it's predicted to gain under 8 meV more (16 in r²SCAN, after its first step), so distances may be a few hundredths of an Å off its own minimum, or still the last one's. One k-point can split bonds that should be equal, by as much as 6% for a soft centre in a narrow gap, and so a splitting of that size doesn't show a real distortion. A guest's move off its site may be false too. Orbitals are Kohn–Sham ones at the supercell's one k-point, which misses the band edges, and count from that functional's own valence-band top with no correction for the cell's charge, so they aren't transition levels. The nearest atoms needn't all be bonded.", "host_band_edges_on_r²SCAN's_structure_with_the_mean_potentials_aligned": {"r²SCAN": {"valence_band_top_eV": 0.0, "conduction_band_bottom_eV": 1.45}, "HSE06": {"valence_band_top_eV": -0.2, "conduction_band_bottom_eV": 1.65}}, "host_static_permittivity_in_r²SCAN_principal_values": [11.8, 11.8, 11.8], "r²SCAN": {"moments_and_shares": "within VASP's atomic spheres", "nearest_atoms_of_the_replaced_atom_Å": {"As": [2.46, 2.46, 2.46, 2.46]}, "by_charge": {"0": {"no_atom_moved_in_this_functional": true, "nearest_atoms_Å": {"As": [2.6, 2.61, 2.61, 2.61]}, "guest_off_its_site_Å": 0.0, "largest_move_of_a_host_atom_Å": 0.15, "the_cell's_moment_μB": 0, "highest_filled_orbital": {"eV": -0.12, "percent_on_the_guest": 2}, "lowest_empty_orbital": {"eV": 2.14, "percent_on_the_guest": 5}}}}, "HSE06": {"moments_and_shares": "Hirshfeld's and Voronoi's, in our DFT code", "nearest_atoms_of_the_replaced_atom_Å": {"As": [2.46, 2.46, 2.46, 2.46]}, "by_charge": {"0": {"nearest_atoms_Å": {"As": [2.59, 2.59, 2.59, 2.59]}, "guest_off_its_site_Å": 0.0, "largest_move_of_a_host_atom_Å": 0.13, "the_cell's_moment_μB": 0, "highest_filled_orbital": {"eV": -0.16, "percent_on_the_guest": 2}, "lowest_empty_orbital": {"eV": 2.5, "percent_on_the_guest": 2}}}}, "DD-RSH-CAM": {"moments_and_shares": "Hirshfeld's and Voronoi's, in our DFT code", "nearest_atoms_of_the_replaced_atom_Å": {"As": [2.46, 2.46, 2.47, 2.47]}, "by_charge": {"0": {"nearest_atoms_Å": {"As": [2.59, 2.59, 2.59, 2.59]}, "guest_off_its_site_Å": 0.01, "largest_move_of_a_host_atom_Å": 0.13, "the_cell's_moment_μB": 0, "highest_filled_orbital": {"eV": -0.15, "percent_on_the_guest": 2}, "lowest_empty_orbital": {"eV": 2.56, "percent_on_the_guest": 2}}}}}, "structure": {"host": {"relaxed_in": "r²SCAN", "relaxed_by": "our DFT code", "cell": {"a": 4.014, "c": 5.669}, "sites": [["Ga", "1a", 0, 0, 0], ["Al", "1c", 0.5, 0.5, 0.5], ["As", "2g", 0, 0.5, 0.2507]], "starting_structure": "an ordered model of a disordered alloy, made by putting other elements into a structure from the Materials Project or the Crystallography Open Database and relaxing it with the learned potential PET-OMat"}, "defect_in_r²SCAN": {"supercell_vectors_Å": [[-4.014, -8.028, -5.669], [4.014, -8.028, 5.669], [-8.028, 4.014, 5.669]], "the_16_nearest_atoms_from_the_guest_by_charge_Å": {"0": [["As", 0.01, 2.11, 1.52], ["As", 0.0, -2.12, 1.52], ["As", -2.12, -0.01, -1.51], ["As", 2.13, 0.0, -1.5], ["Ga", -0.01, 4.03, 0.01], ["Ga", 0.01, -4.03, 0.01], ["Al", -2.03, 2.02, -2.86], ["Al", 2.03, -2.02, -2.85], ["Ga", -4.05, -0.01, -0.01], ["Al", 2.03, 2.02, -2.86], ["Ga", 4.05, 0.01, 0.02], ["Al", -2.03, -2.03, -2.86], ["Al", -2.02, 2.02, 2.87], ["Al", -2.03, -2.03, 2.87], ["Al", 2.03, -2.03, 2.87], ["Al", 2.03, 2.03, 2.87]]}}}, "notes": {"on all the methods": ["Charges from +2 to −2 were calculated, in a supercell of 48 atoms whose images lie 10.6 Å apart. There, at one mean-value k-point, away from Γ, VASP relaxed 19 defect structures with PBEsol, and then, with r²SCAN, the best at each charge that the defect held. A relaxation stops, often at its first step in the second functional, once it is predicted to gain under 4 meV more in the first or 8 meV in the second (16 after its first step), and that gain is counted. One that runs out of steps may have up to 50 meV left. The size correction (after Kumagai and Oba) uses a static permittivity of 11.8. Of the structures in PBEsol, 4 began from random distortions, at a charge of 0. Where PBEsol left other forms near the best there, the lowest few were relaxed in r²SCAN too. That stage found no clearly lower state that is counted.", "An electron that might trap itself beside it wasn't sought.", "Only the nearest neighbours are listed, so longer bonds may be left out.", "Every value leaves out spin–orbit coupling, which in r²SCAN narrows the host's gap by 0.10 eV (7%).", "The host was relaxed with its symmetry kept. On a coarser k-mesh that both codes took, VASP's gap with the supercell's PAW files differs from our DFT code's in HSE06 by −0.003 eV (−0.2%), and in DD-RSH-CAM by −0.003 eV (−0.2%).", "DD-RSH-CAM's share of exact exchange comes from the electronic permittivity in r²SCAN, and wasn't made self-consistent. Fitted to the screening in the random-phase approximation on r²SCAN's bands, its inverse range is 1.20 Å⁻¹.", "The search can still miss a lower structure. In 91 settled defects of a random sample, twelve further random starting structures at each charge that they held lowered the least energy at some Fermi level by over 0.1 eV in 11, in r²SCAN's first supercell. The median of those falls was 0.4 eV (17% of the gap), and the largest 1.9 eV. Counting unstable charges too, 27 of 424 states fell by over 0.1 eV. This record's values include no such further random structures.", "To scale any error here, 0.1 eV is 5.4% of this crystal's gap in HSE06. The tests and other runs of ours that the methods' notes cite mostly used earlier builds of the programs."], "on r²SCAN": ["Aligned by the mean electrostatic potential, HSE06's valence-band top lies 0.20 eV below r²SCAN's, and its conduction-band bottom 0.19 eV above r²SCAN's, whose gap is 1.45 eV with the supercell's settings. Unless it is said below, a deep level stays put while those edges move, so its depth changes by that edge's shift.", "With r²SCAN, VASP also relaxed the states that are stable or nearly so in a larger supercell, of 96 atoms whose images lie 13.9 Å apart, and corrected them likewise. That changed their energies by 0.00 eV at 0. In that cell they and the perfect crystal were last relaxed with four k-points in place of one, which by itself changed their energies by up to 0.01 eV. The results include those changes, while the structures are the first cell's. Any other charge takes the change of the nearest one that was repeated. Counting from the valence-band top, the first cell alone gave no level in the gap.", "The defect is neutral at every Fermi level, with no level in the gap.", "At a charge of 0, it has 4 As at 2.61 Å, where Ga had 4 As at 2.46 Å.", "These energies put the crystal 4 meV per atom above its competing phases of other formulas, which is within the functional's error, so it is taken as level with them, which narrows the chemical potentials' range or fixes them.", "The chemical potentials rest on energies at 0 K in r²SCAN, by our DFT code, of the elements, the host and any competing phases, each relaxed within its symmetry and searched for lower magnetic states in small cells. Those phases were picked from lists of known and predicted crystals by earlier calculations and learned potentials' estimates, so one may have been missed. Unmeasured cells that seem to be only the host with a little of the guest weren't counted.", "The formation energy depends only on the difference between the two chemical potentials, and other pairs may give the same."], "on HSE06": ["Our DFT code then relaxed the perfect cell and one of the defect's structures in HSE06, on the same lattice. The perfect cell's atoms hardly moved. The valence-band top and the gap of 1.85 eV are HSE06's by our DFT code for the crystal's own cell, whose atoms were relaxed likewise, but on a k-mesh and with its symmetry kept. That hardly changed the gap.", "At each structure's end our DFT code searched for a lower electronic state, with the net spin free. The atoms were held in that search, so it can miss a state that is lower only once they have moved. For the states that count it found none more than 0.03 eV lower.", "With r²SCAN, VASP also relaxed the states that are stable or nearly so in a larger supercell, of 96 atoms whose images lie 13.9 Å apart, and corrected them likewise. That changed their energies by 0.00 eV at 0. In that cell they and the perfect crystal were last relaxed with four k-points in place of one, which by itself changed their energies by up to 0.01 eV. HSE06 wasn't run in that cell, and its energies at those charges are given the same changes. Any other charge takes the change of the nearest one that was repeated.", "The defect is neutral at every Fermi level, with no level found in the gap. No positive state was found to be stable in the gap. No negative state was found to be stable in the gap.", "Counting from the valence-band top, the study from r²SCAN's energies, in the same gap, has no level in the gap.", "At a charge of 0, it has 4 As at 2.59 Å, where Ga had 4 As at 2.46 Å.", "The defect's own relaxation in HSE06 gained 0.00 eV at 0."], "on DD-RSH-CAM": ["Our DFT code then relaxed the perfect cell and one of the defect's structures in DD-RSH-CAM, on the same lattice. The perfect cell's atoms moved by up to 0.01 Å, which gained 0.01 eV, and the defect's structures were given the same moves beforehand. The valence-band top and the gap of 2.01 eV are DD-RSH-CAM's by our DFT code for the crystal's own cell, whose atoms were relaxed likewise, but on a k-mesh and with its symmetry kept. That narrowed the gap by 0.01 eV. DD-RSH-CAM's share of exact exchange falls from 100% at short range to 10% at long range, which is the inverse of the crystal's electronic permittivity, and is half way between at 0.4 Å.", "At each structure's end our DFT code searched for a lower electronic state, with the net spin free. The atoms were held in that search, so it can miss a state that is lower only once they have moved. For the states that count it found none more than 0.03 eV lower.", "With r²SCAN, VASP also relaxed the states that are stable or nearly so in a larger supercell, of 96 atoms whose images lie 13.9 Å apart, and corrected them likewise. That changed their energies by 0.00 eV at 0. In that cell they and the perfect crystal were last relaxed with four k-points in place of one, which by itself changed their energies by up to 0.01 eV. DD-RSH-CAM wasn't run in that cell, and its energies at those charges are given the same changes. Any other charge takes the change of the nearest one that was repeated.", "The defect is neutral at every Fermi level, with no level found in the gap. No positive state was found to be stable in the gap. No negative state was found to be stable in the gap.", "Counting from the valence-band top, the study from r²SCAN's energies, in HSE06's gap of 1.8 eV, has no level in the gap.", "At a charge of 0, it has 4 As at 2.59 Å, where Ga had 4 As at 2.46 Å.", "The defect's own relaxation in DD-RSH-CAM gained 0.00 eV at 0."]}, "run_times": ["HSE06 single point, with a search for lower states, in our DFT code (48 atoms): 100 s on 8 vCPUs (AMD EPYC).", "HSE06 relaxation, with a search for lower states, in our DFT code, 2 runs (48 atoms): 65 to 162 s each on 8 vCPUs (AMD EPYC).", "HSE06 band edges of the host in our DFT code (4 atoms): 5 s on 16 vCPUs (AMD EPYC).", "HSE06 relaxation of the host's own cell in our DFT code (4 atoms): 9 s on 8 vCPUs (AMD EPYC).", "HSE06 band edges of the host in our DFT code (4 atoms): 15 s on 8 vCPUs (Intel Xeon).", "DD-RSH-CAM single point, with a search for lower states, in our DFT code (48 atoms): 183 s on 8 vCPUs (AMD EPYC).", "DD-RSH-CAM relaxation, with a search for lower states, in our DFT code, 2 runs (48 atoms): 120 to 184 s each on 8 vCPUs (AMD EPYC).", "DD-RSH-CAM band edges of the host in our DFT code (4 atoms): 6 s on 16 vCPUs (AMD EPYC).", "DD-RSH-CAM relaxation of the host's own cell in our DFT code (4 atoms): 11 s on 8 vCPUs (AMD EPYC).", "DD-RSH-CAM band edges of the host in our DFT code (4 atoms): 22 s on 8 vCPUs (Intel Xeon).", "HSE06 single point of a reference in our DFT code, 2 runs (1 to 4 atoms): 15 to 23 s each on 8 vCPUs (AMD EPYC).", "r²SCAN single point, with a search for lower states, in our DFT code, 2 runs (48 atoms): 27 to 198 s each on 8 vCPUs (AMD EPYC, Intel Xeon).", "r²SCAN single point of a reference in our DFT code, 2 runs (1 to 4 atoms): 3 to 4 s each on 8 vCPUs (AMD EPYC)."]}